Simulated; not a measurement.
{"formula": "PdS", "space_group": "P4_2/m", "property": "the formation energy and the cohesive energy", "method": {"name": "the RPA on formation and cohesion, starting from the crystal as relaxed in r²SCAN", "program": "VASP 6.6.1", "as_run": ["VASP calculated the energy by the RPA, with exact exchange, on r²SCAN's orbitals, for the structure that r²SCAN relaxed, and moved no atom."], "by_quantity": ["formation energy, cohesive energy: RPA"], "in_general": "Exact exchange plus correlation in the random-phase approximation (RPA), on r²SCAN's orbitals, for the relaxed crystal, its elements and most free atoms, without vibrations. It takes metals and magnets. In our tests it missed 41 measured formation enthalpies by 0.05 eV per atom on average, and r²SCAN by 0.07. Twelve light insulators' cohesive energies were 0.1 to 0.4 eV per atom below the measurements in Goldzak et al. (2022). VASP gives the exchange and correlation energies. In a second check, our DFT code repeats them for the crystal and most elements, but no free atom. Our own scripts combine and extrapolate runs with several cutoffs, k-meshes, boxes and frozen cores.", "caveats": ["The error is judged from the changes with the k-mesh and from tests against a second program. The cohesive energy's error also has an allowance for the free atoms, which is largest, and partly a guess, for an open d shell. Both errors leave out the RPA's own error.", "The RPA's orbitals, r²SCAN's and not PBEsol's, were chosen here partly because they matched measured energies and volumes slightly better, in tests that may have included this crystal."]}, "notes": ["VASP calculated the energy by the RPA, with exact exchange, on r²SCAN's orbitals, for the structure that r²SCAN relaxed, and moved no atom.", "The error is judged from the changes with the k-mesh and from tests against a second program. The cohesive energy's error also has an allowance for the free atoms, which is largest, and partly a guess, for an open d shell. Both errors leave out the RPA's own error. Between two forms of one formula the elements cancel, which usually leaves an error of 0.01 to 0.025 eV per atom. The calculations went as far as 27 k-points for PdS, with reduced cutoffs on the finest mesh."], "structure": {"cell": {"a": 6.474, "c": 6.636}, "sites": [["Pd", "2c", 0, 0.5, 0], ["Pd", "2e", 0, 0, 0.25], ["Pd", "4j", 0.4681, 0.2573, 0], ["S", "8k", 0.193, 0.3079, 0.2287]], "relaxed_in": "r²SCAN", "starting_structure": "a measured one from the Crystallography Open Database"}, "values": {"formation_energy_by_the_RPA_in_eV_per_atom": -0.42, "cohesive_energy_by_the_RPA_in_eV_per_atom": 3.57}, "notes_on_the_results": {"notes": ["Formation energy by the RPA: −0.42 ± 0.03 eV per atom, from fcc Pd (space group Fm-3m) and orthorhombic S₈ (space group Fddd), whose energies were found beforehand. That form of S is over our size limit for this set-up of the RPA, so its energy is taken as that of rhombohedral S₆ (space group R-3), less the 40 meV per atom by which r²SCAN+rVV10 puts that above it. Solid Pd and S are as r²SCAN+rVV10 relaxed them.", "r²SCAN itself gives a formation energy of −0.467 eV per atom. From the RPA's forms of the elements, without the false moments that it gives metallic Pd, it would give about −0.47.", "Cohesive energy by the RPA: 3.57 ± 0.07 eV per atom, from free atoms, without zero-point motion. For comparison, it gives 3.57 for fcc Pd and 2.73 for orthorhombic S₈, in eV per atom.", "r²SCAN itself gives a cohesive energy of 3.99 eV per atom. On the same structure as the RPA, exact exchange alone gives 0.8 eV per atom."], "on_the_method": {"uncertainty_of_the_calculation": {"formation energy": "0.03 eV per atom", "cohesive energy": "0.07 eV per atom"}}}, "run_times": {"this_calculation": ["Choice of k-meshes: 1 s on 4 vCPUs (Intel Xeon).", "VASP, r²SCAN ground state (16 atoms, 12×12×12 k-mesh): 47 min on 16 vCPUs (AMD EPYC).", "VASP, RPA@r²SCAN total energy with its ground state (16 atoms, 4 k-points, 460 eV cutoff, all bands, 307 eV response cutoff): 2.5 h on 32 vCPUs (AMD EPYC).", "VASP, RPA@r²SCAN total energy at reduced cutoffs with its ground state (16 atoms, 4 k-points, 380 eV cutoff, bands to 208 eV, 142 eV response cutoff): 17 min on 16 vCPUs (AMD EPYC).", "VASP, RPA@r²SCAN total energy at reduced cutoffs with its ground state, 2 runs (16 atoms, 380 eV cutoff, bands to 208 eV, 142 eV response cutoff): 24 min (12 k-points) and 66 min (3×3×3 k-mesh) on 32 vCPUs.", "Together these used 144 vCPU-hours."]}}